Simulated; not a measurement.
{"formula": "CaPtGe", "space_group": "Pnma", "property": "plasma frequency and Fermi velocity", "method": {"name": "r²SCAN", "program": "The DFT code and BoltzTraP2 26.3.1", "known_error": "In our tests on 28 metals, its plasma frequencies missed the measured ones by 13% in the median and were mostly too high, most of all in the magnets Fe and FeSn, at 1.7 and 2.6 times the measured."}, "notes": ["BoltzTraP2 interpolated the bands from 1001 irreducible k-points. The sums over the Fermi surface are at 300 K, without spin–orbit coupling. The plasma frequency is Drude's, unscreened. All electrons are taken to have one mean free path λ, which isn't calculated. Correlations that make electrons heavier are left out."], "caution": "The crystal's structure or ground state is in some doubt; see the notes after the results.", "structure": {"cell": {"a": 7.178, "b": 4.418, "c": 7.42}, "sites": [["Ca", "4c", 0.0068, 0.25, 0.1966], ["Pt", "4c", 0.3022, 0.25, 0.9079], ["Ge", "4c", 0.1807, 0.25, 0.5828]], "relaxed_in": "r²SCAN", "starting_structure": "a measured one from the Crystallography Open Database"}, "values": {"plasma_frequency_eV": 4.04, "rms_fermi_velocity_1e5_m_per_s": 5.54, "resistivity_times_mean_free_path_1e-16_ohm_m2": 17.9, "lowest_plasma_frequency_eV": 3.3, "highest_plasma_frequency_eV": 4.73, "resistivity_times_mean_free_path_along_best_axis_1e-16_ohm_m2": 13.7, "resistivity_times_mean_free_path_along_worst_axis_1e-16_ohm_m2": 24.8}, "ground_state": {"method": "r²SCAN", "program": "dft", "energy_above_hull_meV_per_atom": 0, "magnetic_order": "none"}, "notes_on_the_results": {"notes": ["The plasma frequency is 4.73 eV along b, 3.96 along c and 3.30 along a, with a root mean square of 4.04.", "The resistivity times λ is 13.7 × 10⁻¹⁶ Ω m² along b, 18.4 along c and 24.8 along a, with a harmonic mean of 17.9.", "The remaining notes are on the crystal's structure and ground state.", "Learned potentials relaxed some other structures of this formula and put them higher, and DFT didn't calculate them, so one may still be lower."]}, "run_times": {"this_property": ["r²SCAN single point with band energies, 7 runs (12 atoms, 180 k-points): from 14 s (bands at 160 k-points) to 57 s (bands at 1,001 k-points) on 16 vCPUs (AMD EPYC), summing to 2.8 min.", "BoltzTraP2, band interpolation and Boltzmann transport, 4 runs (12 atoms, 8 bands): from 3 s (69 irreducible k-points) to 8 s (1,001 irreducible k-points) on 4 vCPUs (AMD EPYC), summing to 20 s.", "Together these used 46 vCPU-minutes."]}}